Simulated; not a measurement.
{"title": "A matched pair for the selective deposition of Mo: MoCl₅, with MeSH as the inhibitor, on TiN(100) and on SiO₂", "precursor": "MoCl₅ [molybdenum pentachloride]", "inhibitor": "MeSH [methanethiol]", "co-reactant": "H₂ [hydrogen]", "series": ["Selective deposition: each precursor, after MeSH [methanethiol], on two surfaces. The first is bare TiN(100), and the second is amorphous SiO₂ with 4.1 OH per nm²", "Selective deposition: MoCl₅ [molybdenum pentachloride], after each inhibitor, on two surfaces. The first is bare TiN(100), and the second is amorphous SiO₂ with 4.1 OH per nm²"], "method": "Plane-wave PAW DFT, on periodic slabs. Learned potentials quenched any glass and proposed the poses and paths, and r²SCAN+rVV10 refined the lowest, so it gives the structures, bond lengths and charges. The other functionals' energies are single points on those structures, with hybrids only where the slab has a gap. A lower pose or path may exist, and only a few sorts of first reaction were searched. On a layer those were up to three sorts at what is left of the surface, and one attack on the inhibitor.", "known_errors": "Such calculations failed our test of whether they predict a measured selectivity. A kinetic rule, which we fixed beforehand, turned their energies into a call of growth on one surface, on the other, or with no selectivity. It was right for 22 of 50 published cases (44%), where always saying “no selectivity” is right for 25. Of the 25 selective cases it got 6 and had 3 backwards, and it called 9 of the other 25 selective. Where all the functionals agreed it was right for 19 of 38. On 24 further cases it got 11, as does that same guess. This tests the slabs, the energies and that rule together, and says nothing of any one energy's accuracy. The simpler comparisons of rates that are given here weren't tested themselves, and neither they nor the methods' agreement should be read as a forecast of whether or where a film grows. Each surface is one small, ideal patch, which is taken to stay as it is. A rate is that of the most reactive site that was found, however scarce, so a face with few such sites can seem as reactive as one with many. Steps, grain boundaries, dirt, later reactions, the precursor's decomposition in the gas and the growth of nuclei are left out, so a ratio of first steps' rates isn't a film's selectivity. This method's transition states missed our check against measurements: r²SCAN+rVV10 put 18 of 19, mostly of small molecules on silicon and metals, lower against the gas than experiments do, and was off by 0.38 eV on average (76% of their mean size, or 3.7 decades in a rate at 250 °C), and rev-vdW-DF2 by 0.30 eV (59%). A second check judged r²SCAN+rVV10's mean errors by pass marks that we fixed beforehand. Its measurements are mostly of small molecules, and its desorptions mostly of weakly bound ones, near 200 K. The 55 free-energy barriers to desorption from metals were 22% off, mostly too high, which passes, but is no better than guessing one value for all (rev-vdW-DF2 was 30% off, mostly too low, and misses). Without Au and Ag r²SCAN+rVV10's error is 32%, which would miss. The 31 on bare oxides and graphite were 18% off, which passes (rev-vdW-DF2 was 29% off, and misses). The 20 prefactors of desorption were 1.5 decades off, mostly too high, which only just passes, but is no better than guessing one value for all. The 16 free-energy barriers to a first reaction on metals were 26% off, mostly too low, which misses (rev-vdW-DF2 was 26% off, mostly too low, and misses). The 14 free-energy barriers to a layer's decomposition on metals were 51% off, mostly too high, which misses, and is no better than guessing one value for all (rev-vdW-DF2 was 50% off, and misses). The worst was four times too high, in a perfect layer that left its fragments no free site, and 3 more layers gave no value. The 10 chances that a precursor reacts at a collision were 4.2 decades off, too high in 8, which misses, and is no better than guessing one value for all (rev-vdW-DF2 was 4.0 decades off, too high in 8, and misses). About half of those references are our estimates from the dose that saturates a face, whereas the calculation is for its best site. The 12 chances that H₂ or CH₄ reacts at a collision with a metal were 1.6 decades off, too high in 12, which passes (rev-vdW-DF2 was 1.0 decades off, too high in 10, and passes). The 43 full layers' densities were 27% off, which misses. On metals the outcome was right for 42 of 43 molecules that react on heating, and 18 of 27 that leave whole, which misses. Another 5 of its slowest cases hadn't ended. No rate was checked for a precursor of Mo, Ru or Hf, on a native oxide, or for any precursor on a layer. The SiO₂ slab isn't in its lowest form. The values here count from the slab as it was prepared, unless they say otherwise.", "definitions": "Energies are electronic ones, in eV, with no zero-point term. A binding energy, a top and a reaction energy count from the surface and the molecule apart, and are negative where they lie lower. A reaction's top is its highest saddle, or what stands in for one, and its products may lie higher still. Its barrier is that top above the whole molecule's bound state, as it's given. No barrier was searched between that state and the gas or a path's start, so the desorption barrier is taken as the binding's size. A reaction's values are those of the site where its path was followed, and its product may lie lower at another. A table of the fastest reaction's rates takes each method's own fastest at each temperature. But on a layer each reaction's way in from the gas was followed too, and gives the top where it's the harder step. A layer's loss counts from the intact layer, with any co-reactant apart. It's that of one of the better-held molecules, so a weaker one may go sooner, and the last ones later. A method that has no value for it is given r²SCAN+rVV10's in the fates. Those and the uptakes are a freshly dosed layer's, before any co-reactant. A star marks what is bound to the surface, and ·H a molecule or ligand that has taken up a hydrogen.", "rates": {"about": "Rates are by transition-state theory, from each named method's energies on r²SCAN+rVV10's structures, with a value for each temperature. The spread is the range of the methods' logarithms. rev-vdW-DF2 and optB88-vdW are close kin, so their agreement shows little. Gases are ideal, with their translation, rigid rotation, symmetry number and spin. Calculated vibrations are r²SCAN+rVV10's harmonic ones, of the whole molecule and of the surface's light atoms that it engages. A small imaginary one counts as real, and any under 50 cm⁻¹ is raised to that. Vibrations from the clean face are r²SCAN+rVV10's harmonic ones for the same sort of state without the inhibitor, so they leave out any entropy that crowding takes. Estimated vibrations come from a rule of ours, which turns a gas's rigid motions into soft vibrations and is fitted to calculated ones, so their prefactors are only typical ones. On 919 calculated states, most of them outside that fit, it misses the free energy's thermal part by 12% on average (about 13-fold in a rate at 280 °C), and by far more with bulky ligands, so it's shifted to match a like calculated state where there is one. Every site is taken to cover 0.2 nm², to match the calculated one, to ignore its neighbours and to trap each molecule that strikes it while it's empty. Desorption follows from that by detailed balance. “At once” marks a constant over kT/h, about 10¹³ s⁻¹, where this theory fails and no spread is given. A reaction's rate is how fast an unreacted site is converted for good, if that were its only reaction. A product can fall back until its by-product leaves, or until a further step uses it up, which is assumed to take a second. Only the time that a site spends unreacted is counted, unless a reaction's note says otherwise, so a rate can exceed that step's. A layer's group that leaves as a molecule counts as lost only once it's in the gas. An H atom that splits off an arriving molecule on a metal is assumed not to return. The rate includes the wait for a molecule, so it can't exceed the collisions, and methods that all reach that limit may still differ on the barrier. Tunnelling, other conformers and a weakly bound molecule's free gliding are left out, so the spread isn't the whole error. These are single steps on an ideal face, and not rates of growth.", "celsius": [250, 400, 550], "pressures_Pa": {"inhibitor": 100, "co-reactant": 100}}, "surfaces": {"TiN(100)": {"is": "bare TiN(100)", "work_function_eV": {"r²SCAN+rVV10": 2.79}}, "SiO₂": {"is": "amorphous SiO₂ with 4.1 OH per nm²", "note": "This is one patch of 1.5 nm² of one glass, whose sites differ from each other and from other patches'. It has strained small rings, and hollows about 5 Å deep.", "slab's_band_edges_from_the_vacuum_eV": {"r²SCAN+rVV10": {"highest_filled": -8.15, "lowest_empty": -1.93}, "HSE06-D3(BJ)": {"highest_filled": -9.09, "lowest_empty": -1.75}}}}, "precursor_on_the_clean_surfaces": {"TiN(100)": {"cell": "1.16 nm², 104 atoms before the gas, 3×3 k-points and 510 eV", "whole_molecule": {"held_by": "4 bonds between its Cl and the face's Ti and 1 bond between its Mo and the face's N", "shortest_distances_Å": {"its Cl to the face's Ti": 2.42, "its Mo to the face's N": 2.23}, "its_most_stretched_bond": "Mo–Cl, by 10%", "bader_charge_of_the_bound_molecule_e": -1.43, "binding_energy_eV": {"r²SCAN+rVV10": -6.57, "rev-vdW-DF2": -5.69, "optB88-vdW": -5.89, "spread": "0.88 eV (13%)"}, "vibrations": "calculated", "desorption": {"log10_prefactor_per_second_at_400_C": 18.9, "log10_rate_constant_per_second": {"r²SCAN+rVV10": [-43.1, -29.3, -20.5], "rev-vdW-DF2": [-34.6, -22.7, -15.1], "optB88-vdW": [-36.6, -24.2, -16.4], "spread": [8.5, 6.6]}}}, "fastest_reaction_by_r²SCAN+rVV10_at_400_C": {"equation": "MoCl₅ → MoCl₄* + Cl*", "doubts": ["Some of these results are doubtful; see the notes after them."], "sort": "scission of its Mo–Cl bond", "lengths_at_its_top_Å": {"Mo–Cl, parting": 3.46}, "bader_charge_of_the_gas's_atoms_at_its_end_e": -1.78, "reaction_energy_eV": {"r²SCAN+rVV10": -6.79, "rev-vdW-DF2": -5.97, "optB88-vdW": -6.19, "spread": "0.82 eV (12%)"}, "vibrations": "calculated", "log10_prefactor_per_second_at_400_C": 12.8, "notes_on_the_results": {"doubts": ["By r²SCAN+rVV10 at 400 °C its product mostly falls back, so its rate rests on the assumed further step, and would be higher if that is quicker."]}}}, "SiO₂": {"cell": "1.45 nm², 101 atoms before the gas, 1×1 k-points and 540 eV", "whole_molecule": {"held_by": "1 bond between its Mo and the face's O and 1 hydrogen bond between its Cl and the face's H", "shortest_distances_Å": {"its Mo to the face's O": 2.28, "its Cl to the face's H": 2.11}, "bader_charge_of_the_bound_molecule_e": -0.04, "binding_energy_eV": {"r²SCAN+rVV10": -1.08, "rev-vdW-DF2": -0.9, "optB88-vdW": -1.18, "HSE06-D3(BJ)": -1.15, "spread": "0.28 eV (26%)"}, "vibrations": "calculated", "desorption": {"log10_prefactor_per_second_at_400_C": 17.6, "log10_rate_constant_per_second": {"r²SCAN+rVV10": [8.3, 10.4, 11.7], "rev-vdW-DF2": [11.7, 12.8], "optB88-vdW": [7.4, 9.7, 11.1], "HSE06-D3(BJ)": [7.6, 9.9, 11.3]}}}, "fastest_reaction_by_r²SCAN+rVV10_at_400_C": {"equation": "O–H* + MoCl₅ → O–MoCl₄* + HCl", "doubts": ["Some of these results are doubtful; see the notes after them."], "sort": "exchange of its Cl with the face's O–H", "lengths_at_its_top_Å": {"O–H, parting": 1.83, "H–Cl, forming": 1.31, "Mo–O, forming": 1.96}, "reaction_energy_with_the_by_product_in_the_gas_eV": {"r²SCAN+rVV10": -0.2, "rev-vdW-DF2": -0.15, "optB88-vdW": -0.4, "HSE06-D3(BJ)": -0.35, "spread": "0.25 eV (125%)"}, "the_same_with_the_product_settled_to_a_lower_form_which_the_rates_do_not_use_eV": {"r²SCAN+rVV10": -0.67, "rev-vdW-DF2": -0.5, "optB88-vdW": -0.65, "HSE06-D3(BJ)": -0.72, "spread": "0.22 eV (33%)"}, "desorption_barrier_of_the_by_product_eV": {"r²SCAN+rVV10": 0.34, "rev-vdW-DF2": 0.31, "optB88-vdW": 0.4, "HSE06-D3(BJ)": 0.37, "spread": "0.09 eV (26%)"}, "vibrations": "calculated", "log10_prefactor_per_second_at_400_C": 13.3, "notes_on_the_results": {"doubts": ["Another proposed path, which might be lower, came to nothing in DFT."]}}, "other_reactions": [{"equation": "MoCl₅ → MoCl₄* + Cl*", "no_result": "DFT followed it, but its top, its product or its rate was unsound, so its values are left out. As calculated it wasn't clearly faster than those that are given, though it might be."}]}}, "inhibitor_on_the_clean_surfaces": {"TiN(100)": {"cell": "1.16 nm², 104 atoms before the gas, 3×3 k-points and 510 eV", "whole_molecule": {"held_by": "1 bond between its S and the face's Ti", "shortest_distances_Å": {"its S to the face's Ti": 2.66}, "bader_charge_of_the_bound_molecule_e": -0.01, "binding_energy_eV": {"r²SCAN+rVV10": -0.8, "rev-vdW-DF2": -0.72, "optB88-vdW": -0.78, "spread": "0.08 eV (10%)"}, "vibrations": "calculated", "desorption": {"log10_prefactor_per_second_at_400_C": 15.8, "log10_rate_constant_per_second": {"r²SCAN+rVV10": [9.4, 10.8, 11.7], "rev-vdW-DF2": [10.2, 11.5, 12.2], "optB88-vdW": [9.6, 11.0, 11.9], "spread": [0.8, 0.7, 0.5]}}}, "fastest_reaction_by_r²SCAN+rVV10_at_400_C": {"equation": "MeSH → SMe* + H*, by S–H scission, with the H going to the face's N", "doubts": ["Some of these results are doubtful; see the notes after them."], "sort": "scission of its S–H bond at the face's N", "lengths_at_its_top_Å": {"S–H, parting": 1.54, "H–N, forming": 1.44}, "bader_charge_of_the_gas's_atoms_at_its_end_e": -0.24, "vibrations": "calculated and estimated", "log10_prefactor_per_second_at_400_C": 12.6, "notes_on_the_results": {"doubts": ["By r²SCAN+rVV10 at 400 °C its H could return within a second, so its rate holds only if that H is carried off."]}}, "other_reactions": [{"equation": "MeSH → SMe* + H*, by S–H scission, on the face's metal atoms"}, {"equation": "MeSH → CH₃S* + H*, by C–H scission, with the H going to the face's N", "notes_on_the_results": {"doubts": ["At 400 °C its product mostly falls back."]}}]}, "SiO₂": {"cell": "1.45 nm², 101 atoms before the gas, 1×1 k-points and 540 eV", "whole_molecule": {"held_by": "2 hydrogen bonds between its S and the face's H", "shortest_distances_Å": {"its S to the face's H": 2.36}, "bader_charge_of_the_bound_molecule_e": 0.07, "binding_energy_eV": {"r²SCAN+rVV10": -0.67, "rev-vdW-DF2": -0.67, "optB88-vdW": -0.79, "HSE06-D3(BJ)": -0.76, "ωB97M-V": -0.65, "spread": "0.14 eV (21%)"}, "vibrations": "calculated", "desorption": {"log10_prefactor_per_second_at_400_C": 15.3, "log10_rate_constant_per_second": {"r²SCAN+rVV10": [10.2, 11.3, 12.0], "rev-vdW-DF2": [10.2, 11.4, 12.1], "optB88-vdW": [9.1, 10.5, 11.3], "HSE06-D3(BJ)": [9.3, 10.7, 11.5], "ωB97M-V": [10.4, 11.5, 12.2], "spread": [1.3, 1.0, 0.9]}}}, "fastest_reaction_by_r²SCAN+rVV10_at_400_C": {"equation": "OH* + MeSH → SMe* + H₂O", "sort": "condensation of its S–H with the face's O–H group", "lengths_at_its_top_Å": {"S–H, parting": 1.8, "O–H, parting": 1.12, "Si–S, forming": 2.46, "H–O, forming": 1.06}, "reaction_energy_with_the_by_product_in_the_gas_eV": {"r²SCAN+rVV10": 0.76, "rev-vdW-DF2": 0.68, "optB88-vdW": 0.66, "HSE06-D3(BJ)": 0.65, "ωB97M-V": 0.76, "spread": "0.11 eV (14%)"}, "desorption_barrier_of_the_by_product_eV": {"r²SCAN+rVV10": 0.44, "rev-vdW-DF2": 0.37, "optB88-vdW": 0.46, "HSE06-D3(BJ)": 0.38, "ωB97M-V": 0.41, "spread": "0.09 eV (20%)"}, "vibrations": "calculated", "log10_prefactor_per_second_at_400_C": 10.8}, "other_reactions": [{"equation": "MeSH → SMe* + H*, by S–H scission, opening one of the face's Si–O bonds", "notes_on_the_results": {"doubts": ["At 400 °C its product mostly falls back.", "A path with a saddle 0.29 eV lower was passed over, for its poorer product or its other stages."]}}]}}, "inhibitor_layers": {"TiN(100)": {"form": "a layer of CH₃S from MeSH, held by S–Ti bonds (MeSH → CH₃S* + ½ H₂)", "doubts": ["Some of these results are doubtful; see the notes after them."], "molecules_in_the_cell": 11, "molecules_per_nm2": 6.2, "height_Å": 4.0, "bonds_to_the_face": {"S–Ti": {"for_each_molecule": 1.9, "mean_Å": 2.56}}, "share_of_the_face_hidden_from_above": 0.94, "widest_opening_from_above_Å": 0.9, "widest_opening_with_one_missing_Å": 1.4, "energy_of_adding_the_first_eV": {"r²SCAN+rVV10": -1.33, "rev-vdW-DF2": -1.16, "optB88-vdW": -1.25, "spread": "0.17 eV (13%)"}, "loss_by_heat": {"equation": "CH₃S* → CH₃* + S*", "doubts": ["Some of these results are doubtful; see the notes after them."], "reaction_energy_eV": {"r²SCAN+rVV10": 0.93, "rev-vdW-DF2": 1.14, "optB88-vdW": 1.03, "spread": "0.21 eV (23%)"}, "vibrations": "calculated and estimated", "log10_rate_of_crossing_its_top_per_molecule_per_second": {"r²SCAN+rVV10": [-0.7, 1.7], "rev-vdW-DF2": [-0.5, 1.9], "optB88-vdW": [-3.8, -0.2, 2.2]}, "notes_on_the_results": {"doubts": ["By r²SCAN+rVV10 at 400 °C its product mostly falls back, so its rate of crossing is an upper limit on its decomposing by this path.", "In CH₃S* → CH₃* + S* nothing was followed to the gas. Its products lie where the path ended, which may be far above their lowest places. So the molecule may decompose nearly as fast as it crosses that top."]}}, "loss_by_H₂": {"equation": "CH₃S* + H₂ → MeSH + H*", "doubts": ["Some of these results are doubtful; see the notes after them."], "reaction_energy_with_the_by_product_in_the_gas_eV": {"r²SCAN+rVV10": 1.5, "rev-vdW-DF2": 1.53, "optB88-vdW": 1.6, "spread": "0.10 eV (7%)"}, "vibrations": "calculated", "log10_rate_per_molecule_per_second": {"r²SCAN+rVV10": [-6.2, -3.1, -1.5], "rev-vdW-DF2": [-6.4, -3.4, -1.8], "optB88-vdW": [-7.0, -3.8, -2.0], "spread": [0.8, 0.7, 0.5]}, "notes_on_the_results": {"doubts": ["The layer is crowded, in that its weakest molecule gains 0.7 eV less than a lone one in r²SCAN+rVV10. Any one molecule's loss can relieve that, so a fast loss may only thin the layer."]}}, "notes_on_the_results": {"doubts": ["The program warned of the cell with 1 molecule (density in vacuum).", "The program warned of the cell with 2 molecules (density in vacuum).", "The program warned of the cell with 4 molecules (density in vacuum).", "The program warned of the cell with 5 molecules (density in vacuum).", "The program warned of the cell with 6 molecules (density in vacuum).", "The program warned of the cell with 7 molecules (density in vacuum).", "The program warned of the cell with 9 molecules (density in vacuum).", "The program warned of the cell with 10 molecules (density in vacuum).", "The program warned of the cell with 11 molecules (density in vacuum).", "The program warned of the cell with 12 molecules (density in vacuum).", "The program warned of the layer with a hole (density in vacuum)."]}}, "SiO₂": {"no_layer": "No layer was built, since by r²SCAN+rVV10 the whole molecule leaves within a second even at 100 °C, and no reaction that was found would leave a lasting product within an hour at 1 kPa and up to 400 °C."}}, "precursor_on_a_full_layer": {"TiN(100)": {"note": "These take the layer as given, though r²SCAN+rVV10 doesn't show it to stay at 550 °C.", "cell": "1.78 nm², with 215 atoms in the slab and its layer, 2×2 k-points and a cutoff of 510 eV", "doubts": ["Some of these results are doubtful; see the notes after them."], "whole_molecule": {"held_by": "the charge that it has traded with the surface, with no bond or hydrogen bond, going by distances", "shortest_distances_Å": {"its Mo to an inhibitor's H": 2.84}, "height_of_its_Mo_above_the_undisturbed_layer's_highest_heavy_atom_Å": 2.3, "bader_charge_of_the_bound_molecule_e": -0.78, "binding_energy_eV": {"r²SCAN+rVV10": -1.57, "rev-vdW-DF2": -1.14, "optB88-vdW": -1.39, "spread": "0.43 eV (27%)"}, "vibrations": "estimated", "desorption": {"log10_prefactor_per_second_at_400_C": 16.8, "log10_rate_constant_per_second": {"r²SCAN+rVV10": [3.1, 6.2, 8.1], "rev-vdW-DF2": [7.2, 9.4, 10.7], "optB88-vdW": [7.5, 9.2]}}}, "notes_on_the_results": {"doubts": ["The whole precursor binds more strongly once it has entered between the inhibitors, which is listed as a reaction.", "The bound precursor is partly or wholly an ion, with no bond to the face or the layer. Such ions repel, so this binding holds only for about one to a cell, and doesn't show that they would fill the sites. No hybrid checked that transfer of charge, which semilocal functionals tend to overstate."]}}}, "precursor_on_a_layer_with_one_molecule_missing": {"TiN(100)": {"note": "These take the layer as given, though r²SCAN+rVV10 doesn't show it to stay at 550 °C.", "cell": "1.78 nm², with 210 atoms in the slab and its layer, 2×2 k-points and a cutoff of 510 eV", "doubts": ["Some of these results are doubtful; see the notes after them."], "whole_molecule": {"held_by": "the charge that it has traded with the surface, with no bond or hydrogen bond, going by distances", "shortest_distances_Å": {"its Cl to an inhibitor's H": 2.64}, "height_of_its_Mo_above_the_undisturbed_layer's_highest_heavy_atom_Å": 3.1, "bader_charge_of_the_bound_molecule_e": -0.75, "binding_energy_eV": {"r²SCAN+rVV10": -1.52, "rev-vdW-DF2": -1.13, "optB88-vdW": -1.36, "spread": "0.39 eV (26%)"}, "vibrations": "estimated", "desorption": {"log10_prefactor_per_second_at_400_C": 16.8, "log10_rate_constant_per_second": {"r²SCAN+rVV10": [3.6, 6.6, 8.4], "rev-vdW-DF2": [7.3, 9.5, 10.8], "optB88-vdW": [5.1, 7.8, 9.4], "spread": [3.7, 2.9, 2.4]}}}, "notes_on_the_results": {"doubts": ["The whole precursor binds more strongly once it has entered between the inhibitors, which is listed as a reaction.", "The bound precursor is partly or wholly an ion, with no bond to the face or the layer. Such ions repel, so this binding holds only for about one to a cell, and doesn't show that they would fill the sites. No hybrid checked that transfer of charge, which semilocal functionals tend to overstate."]}}}, "comparison": {"about": "These are calculated steps on ideal slabs, and no forecast of whether or where a film grows, even where the methods agree. A rule that we built on such steps called 22 of 50 published cases of selective deposition rightly (44%), where always saying “no selectivity” gets 25. What follows comes from the same states as the rates above. The precursor's uptake is how often an empty site gains it for at least a second. Where the bound molecule stays that long, every collision is assumed to count, less any that a calculated saddle before that state turns back. Otherwise it's the collisions times the chance of its likeliest reaction that leaves its central atom there. It has a range where a product can fall back or carry that atom off, or where the whole molecule, if it ignored its neighbours, would fill most sites but leaves within a second, as the further step that uses that state up takes a second or no time. Where r²SCAN+rVV10 has a by-product leave within that second, its calculated exit is the further step, and gives no range. By our own criterion the inhibitor stays where a lone molecule takes the layer's form within 100 s at 100 Pa, and then can't return to the gas within a second. A form that loses an H to a metal, or an acidic one to a bare metallic nitride's N or a metal's adsorbed O (whose hop to the metal is assumed), stays instead unless it's over 0.2 eV uphill in free energy, with that H adsorbed or gone as H₂ at 0.1 Pa, and always where we lack the H's energy. The layer is then taken to be complete, unless heat removes one of its molecules, or takes one over the top of a scission on a metal (other than a β hydrogen's), within a second, which may only thin it, and the precursor then has no rate. Nor has it where a form that wouldn't last crosses such a top, or loses one of two fragments other than H, sooner than it returns to the gas. Otherwise, where no form stays the surface is taken to be clean, though a few molecules may still break there, and where only another form does, whose layer wasn't calculated, the precursor has no rate. A layer is full by our own cut-off on what a further molecule gains, and a missing molecule's site is as it was before the inhibitor came. Further bonds, cross-links and reactions of a molecule's leftover ligands are left out, and only a few sorts of loss were searched. A form that has given off a by-product is assumed not to return, though on a hydroxylated oxide it might, by taking a neighbouring OH's proton.", "the_inhibitor's_fate": {"TiN(100)": {"r²SCAN+rVV10": ["stays", "stays but may not fill its layer", "thins or decomposes"], "rev-vdW-DF2": ["stays but may not fill its layer", "stays but may not fill its layer", "thins or decomposes"], "optB88-vdW": ["stays", "stays but may not fill its layer", "thins or decomposes"]}, "SiO₂": {"r²SCAN+rVV10": ["reacts too slowly to stay", "reacts too slowly to stay", "reacts too slowly to stay"], "rev-vdW-DF2": ["reacts too slowly to stay", "reacts too slowly to stay", "reacts too slowly to stay"], "optB88-vdW": ["reacts too slowly to stay", "reacts too slowly to stay", "reacts too slowly to stay"], "HSE06-D3(BJ)": ["reacts too slowly to stay", "reacts too slowly to stay", "reacts too slowly to stay"], "ωB97M-V": ["reacts too slowly to stay", "reacts too slowly to stay", "reacts too slowly to stay"]}}, "log10_of_the_precursor's_uptake_on_TiN(100)_over_that_on_SiO₂": {"without the inhibitor": {"r²SCAN+rVV10": [1.0, 1.8, 2.2], "rev-vdW-DF2": [2.0, 2.5, 2.8], "optB88-vdW": [0.0, 0.4, 1.0], "spread": [2.0, 1.8]}}, "at_400_C": {"the inhibitor": "By r²SCAN+rVV10, on TiN(100) the inhibitor stays but may not fill its layer, and on SiO₂ it reacts too slowly to stay. On TiN(100) the layer's form lasts only if the H that it loses is carried off. On TiN(100) heat breaks up a better-held molecule of the layer in very roughly 10^1 s (CH₃S* → CH₃* + S*, +0.9 eV), though its fragments may rejoin. What that leaves can differ from the calculated gap. On TiN(100) the full layer's free energy is about 0.2 eV a cell above that of 10 of its 11 molecules, with its by-product at 0.1 Pa, so it may not fill.", "without the inhibitor": "By r²SCAN+rVV10, on TiN(100) the precursor binds by 6.6 eV and stays, and is assumed to be taken up at every collision, which is an upper limit, as any barrier on its way in is left out. On SiO₂ the precursor is taken up by reacting (O–H* + MoCl₅ → O–MoCl₄* + HCl), at about 10^2 s⁻¹. On SiO₂ that reaction may have an easier way than the one that is given, so the rate may be too low. Its calculated uptake is at least tenfold faster on TiN(100) by r²SCAN+rVV10 and rev-vdW-DF2, but within tenfold on the two by optB88-vdW. It's over 1 s⁻¹ on both by all 3 methods."}}, "run_times": {"about": "Measured hours of all the calculations that this pair draws on, most of which other records share. A card is a GPU.", "programs": ["dft", "dft", "PET-MAD-S 1.6.0", "dft-python", "simple-dftd3 1.7"], "r²SCAN+rVV10": {"core_hours": 1336.47}, "rev-vdW-DF2": {"core_hours": 209.7}, "optB88-vdW": {"core_hours": 202.76}, "HSE06-D3(BJ)": {"core_hours": 2.19, "card_hours": 0.1}, "ωB97M-V": {"core_hours": 2.12, "card_hours": 0.08}, "searches, and other runs": {"core_hours": 561.95, "card_hours": 0.21}}}